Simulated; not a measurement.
{"defect": "interstitial In", "place": "2.4 Å into the amorphous Al₂O₃ from interface 1, amorphous In₃GaZn₂O₈ under amorphous Al₂O₃", "stack": "amorphous Al₂O₃ on amorphous In₃GaZn₂O₈", "series": ["interstitial In in a stack of amorphous Al₂O₃ on amorphous In₃GaZn₂O₈, by its depth at interface 1, amorphous In₃GaZn₂O₈ under amorphous Al₂O₃"], "model": "The clean cell has 270 atoms and is 11.0 × 11.0 Å in the plane. It repeats 15 Å of amorphous In₃GaZn₂O₈ and 12 Å of amorphous Al₂O₃, with no vacuum. The periodic stack has 15 Å of amorphous In₃GaZn₂O₈ and 12 Å of amorphous Al₂O₃, with two abrupt interfaces and no hydrogen. Both glasses were melted and quenched together, with walls to keep their cations from mixing, on the learned potential NEP89, and then annealed on the learned potential PET-MAD, while a restraint kept the layers from polarising along the normal. This one was chosen from 8 that r²SCAN relaxed, by their energies, gaps, built-in fields and odd coordinations. It was quenched as InGaZnO₄, and In then replaced half of the Ga, evenly in depth and on the sites with more neighbours. r²SCAN aged it by keeping whichever of 882 local disturbances lowered it, and relaxed its atoms and its period at a fixed area. The glass rearranged on that replacement, with atoms moving by up to 2.1 Å, so a site may have other neighbours than in the InGaZnO₄ stack. It is one model of many possible local structures.", "method": "Plane-wave PAW DFT in our DFT code, with waves that fade out about a cutoff of 510 eV and end at 561, the one k-point (¼, ¼, ¼) and 0.01 eV of Gaussian smearing. The meta-GGA r²SCAN and the screened hybrid HSE06 each relaxed all the atoms, at a fixed lattice. The learned potential PET-MAD, which knows no charge, relaxed 74 starts near this site and proposed 27 forms. Rough neutral single points, and then the relaxed states' orbitals, suggested which charges could be stable with the Fermi level between about -0.2 and 3.9 eV on HSE06's scale below. No charge past ±4 was tried, nor past ±2 in a cell that differs from the clean one only by an O atom or an added H. r²SCAN relaxed the likeliest forms, and some that were built by rule, with the charge +3, +2, +1 or 0. In each charge that it held, it also relaxed any new form among the lowest two that another learned potential found from those forms and 32 or more distortions. That search had two rounds, whose starts and forms are counted together, repeats included. The second had more and other distortions, and handed up to twice as many forms to r²SCAN. In the end, in the model of the images, one Gaussian and its dipole were replaced, unless that gave a lower energy, by three Gaussian charges of either sign, at the defect's centre and 4 Å above and below it, which add up to its own and are fitted to the far atoms' potential. The forms were then ranked again. HSE06 relaxed the lowest of them and further starts, with the charge +3, +2 or +1. Each charge's lowest state was then solved again, in every functional, with a free spin and a search for lower electronic states. A charge counts only if it stays at the defect. Its periodic images are removed by this study's own solution of Komsa and Pasquarello's model, with a Gaussian charge and a fitted dipole between layers of calculated permittivity, lined up at the far atoms. As a check, HSE06 relaxed each state again in a cell of twice the area, without that search. A layer's band edges are calculated apart, in the same functional on a k-mesh, and lined up by the potential at its inner atoms. They are the bulk material's, and lack a thin layer's confinement, though a monolayer's are those of the lone sheet. A crystal's have r²SCAN's shift from spin–orbit coupling, which nothing else has, and a glass's lie in the tails of its bands. No energy has vibrations or temperature.", "known_errors": "Against 10 measured levels of dangling bonds at Si and SiC under SiO₂, HSE06 was 0.58 eV off on average (28% of the gap). That failed our check, as it did no better between like cases than predicting no change. On Si its +1/0 levels were on average 0.31 eV too low (28%), and its 0/−1 levels 0.13 eV too high (12%). On SiC those of a C adatom over a second-layer C, which may not be the measured centre, were 2.01 eV too high (62%). Against 46 measured levels of main-group defects in bulk crystals, placed in the middle of such stacks' channels, HSE06 gave a value for 43, and was 0.13 eV off on average (7% of the gap). That missed our marks, but beat predicting no change between like cases. Against 24 measured levels of transition metals placed likewise, HSE06 was 0.18 eV off on average (13% of the gap). That passed our check. Against 9 measured levels in insulators, which are less surely assigned, HSE06 gave a value for 7, and was 0.54 eV off on average (8% of the insulator's calculated gap), mostly too low. That missed our marks, but beat predicting no change between like cases. Against 36 measured valence offsets at insulators, HSE06 was 0.73 eV off on average (36% of their size), mostly too low. That missed our marks, but beat predicting no change between like cases. HSE06's isotropic hyperfine couplings were a median of 22% from 9 measured ones. That missed our marks, but beat predicting no change between like cases. A 4×4 k-mesh moved r²SCAN's formation energies of seven defects by up to 0.03 eV (about 1%) in a stack on Si that is 12 Å wide, and a Si vacancy's by 0.18 eV (about 5%) in one of 11 Å. The search for forms had one round unless the method says two, and it can miss a lower one, above all in a glass. After one round, a harder search put some charge over 0.1 eV lower in r²SCAN in 18 of 70 random defects, by 0.55 eV on average (19% of those formation energies) and up to 1.3. After two, a third round did so in 8 of 50 others, by 0.47 eV on average (23% of those formation energies) and up to 1.0. A state with fewer than two unpaired electrons had our DFT code's light search for lower electronic states, and its standard one lowered none of 180 such states. In 139 defects, VASP's r²SCAN levels on the same structures differed by 0.02 eV on average (0.8% of the first layer's HSE06 gap).", "notes": ["In HSE06 these atoms have left their sites in the clean stack, by up to 2.8 Å: in charge +3, +2 and +1, Al146. The energies and levels of such a charge include that rearrangement.", "In charge +3 and +1 the atoms ended in different forms in HSE06 and r²SCAN, so part of their difference is one of structure.", "In HSE06's charge +3, +2 and +1 the added atom has pushed one of the stack's own over 2 Å away. The place given is the added atom's, and the trap may lie several Å from it.", "A cell of twice the area moves HSE06's energy of charge +2 by +0.19 eV and +1 by +0.36 eV, so the values aren't converged to better than that.", "In HSE06's charge +3 the atoms that have moved or rebonded reach nearly or right across the cell, so that form may need its own periodic images. ", "The defect may have further levels in its own layer's wider gap, since a charge whose orbital lies in the bands of amorphous In₃GaZn₂O₈ can't be kept on it here.", "In HSE06 the valence band of amorphous Al₂O₃ reaches into the gap of amorphous In₃GaZn₂O₈, to 0.06 eV, so a level or a Fermi level under that lies in that band.", "At a level outside the gap of amorphous In₃GaZn₂O₈, one of the two charges would in time give its carrier to those bands. It stays at the defect here, since this thin cell's gap is wider or its own atoms hold it."], "conventions": "Edges, levels and orbitals count from each functional's own valence edge of amorphous In₃GaZn₂O₈, where that layer comes nearest to the defect. A formation energy has the Fermi level there, and exchanges atoms with tetragonal In. A solid element has its r²SCAN structure, a dense k-mesh, and no spin unless it's Cr, Mn, Fe, Co or Ni. A hybrid's energy for a metal is a doubtful zero, as the program often warned there of an unstable state, and its search lowered Co and Ni by 0.1 to 0.3 eV an atom. Atoms keep their numbers in the clean stack. The near atoms' places count from the defect's centre, with z across the layers. Each is at its periodic image nearest that, so a bond may cross the cell's edge. An IAO charge is an atom's charge in our DFT code's intrinsic atomic orbitals. A distortion includes any shift of whole layers against each other, which so small a cell can exaggerate.", "band_edges_eV": {"HSE06": {"amorphous In₃GaZn₂O₈": {"valence": 0.0, "conduction": 2.26}, "amorphous Al₂O₃": {"valence": 0.06, "conduction": 5.49}}, "HISS": {"amorphous In₃GaZn₂O₈": {"valence": 0.0, "conduction": 3.19}, "amorphous Al₂O₃": {"valence": -0.03, "conduction": 6.47}}, "TASK": {"amorphous In₃GaZn₂O₈": {"valence": 0.0, "conduction": 2.07}, "amorphous Al₂O₃": {"valence": -0.06, "conduction": 6.05}}, "r²SCAN": {"amorphous In₃GaZn₂O₈": {"valence": 0.0, "conduction": 1.18}, "amorphous Al₂O₃": {"valence": 0.04, "conduction": 4.41}}}, "lowest held charges as the Fermi level rises through the gap of amorphous In₃GaZn₂O₈": {"HSE06": ["+3"], "HISS": ["+3"], "TASK": ["+3", "+2"], "r²SCAN": ["+3"]}, "charge_transition_levels": [{"charges": "+3/+2", "eV": {"HSE06": 3.04, "HISS": 3.78, "TASK": 1.95, "r²SCAN": 2.04}, "against amorphous In₃GaZn₂O₈": {"over the conduction edge": ["HSE06", "HISS", "r²SCAN"], "in the gap": ["TASK"]}, "in_HSE06": {"both_charges_can_be_the_lowest": false, "mass_weighted_distortion_angstrom_root_u": 15.8, "note": "The two charges differ in their bonds, so the distortion and any relaxation energy include that rebonding, which may have a barrier.", "note_on_the_distortion": "Its largest move is Ga11's, about 5 Å from the defect, and may be a rearrangement of the stack's own. The atoms within 5 Å of the defect give 8.9 Å√u.", "from the edges of amorphous In₃GaZn₂O₈, eV": {"over_valence": 3.04, "under_conduction": -0.77}, "from the edges of amorphous Al₂O₃, eV": {"over_valence": 2.98, "under_conduction": 2.46}, "at the fixed atoms of charge +2": {"vertical_level_eV": 1.28, "relaxation_energy_eV": 1.75}}}, {"charges": "+3/+1", "eV": {"HSE06": 2.94, "HISS": 3.66, "TASK": 2.12}, "against amorphous In₃GaZn₂O₈": {"over the conduction edge": ["HSE06", "HISS", "TASK", "r²SCAN"]}, "in_HSE06": {"both_charges_can_be_the_lowest": true, "mass_weighted_distortion_angstrom_root_u": 17.1, "note": "The two charges differ in their bonds, so the distortion and any relaxation energy include that rebonding, which may have a barrier.", "note_on_the_distortion": "Its largest move is Ga11's, about 5 Å from the defect, and may be a rearrangement of the stack's own. The atoms within 5 Å of the defect give 10.6 Å√u.", "from the edges of amorphous In₃GaZn₂O₈, eV": {"over_valence": 2.94, "under_conduction": -0.68}, "from the edges of amorphous Al₂O₃, eV": {"over_valence": 2.89, "under_conduction": 2.55}}}, {"charges": "+2/+1", "eV": {"HSE06": 2.85, "HISS": 3.53, "TASK": 2.28}, "against amorphous In₃GaZn₂O₈": {"over the conduction edge": ["HSE06", "HISS", "TASK", "r²SCAN"]}, "in_HSE06": {"both_charges_can_be_the_lowest": false, "mass_weighted_distortion_angstrom_root_u": 4.1, "note": "The two charges differ in their bonds, so the distortion and any relaxation energy include that rebonding, which may have a barrier.", "from the edges of amorphous In₃GaZn₂O₈, eV": {"over_valence": 2.85, "under_conduction": -0.59}, "from the edges of amorphous Al₂O₃, eV": {"over_valence": 2.8, "under_conduction": 2.64}, "at the fixed atoms of charge +1": {"vertical_level_eV": 1.66, "relaxation_energy_eV": 1.19}, "eV in a cell of twice the area": 3.02}}], "U = E(q+1) + E(q−1) − 2E(q), in eV, by q": {"+2": {"HSE06": -0.19, "HISS": -0.25, "TASK": 0.32}}, "charge_states": [{"charge": "+3", "formation_energy_eV": {"HSE06": -6.13, "HISS": -7.81, "r²SCAN": -3.79}, "in_HSE06": {"net_spin_moment_mu_B": 0, "atoms": [{"atom": "In271", "bonds_angstrom": {"O225": 2.058, "O133": 2.075, "O115": 2.111, "O122": 2.139}, "bond_angles_degrees": [79.8, 90.8, 98.0, 112.9, 127.5, 133.2], "iao_charge": 1.32}, {"atom": "Ga11", "bonds_angstrom": {"O193": 1.806, "O106": 1.829, "O264": 1.883, "O101": 1.887}, "bond_angles_degrees": [82.8, 103.0, 105.7, 108.4, 115.7, 133.8], "iao_charge": 1.13, "iao_charge_in_the_clean_stack": 1.11}, {"atom": "O216", "bonds_angstrom": {"Al192": 1.814, "Zn47": 1.899, "Al179": 1.9}, "bond_angles_degrees": [96.0, 97.3, 166.1], "iao_charge": -1.04, "iao_charge_in_the_clean_stack": -1.0}, {"atom": "In40", "bonds_angstrom": {"O130": 2.063, "O78": 2.092, "O103": 2.131, "O246": 2.171, "O90": 2.194}, "iao_charge": 1.27, "iao_charge_in_the_clean_stack": 1.28}, {"atom": "O105", "bonds_angstrom": {"Al169": 1.718, "Al149": 1.747, "Al153": 2.092}, "bond_angles_degrees": [97.5, 116.0, 124.1], "iao_charge": -0.9, "iao_charge_in_the_clean_stack": -0.91}, {"atom": "Zn44", "bonds_angstrom": {"O138": 1.886, "O193": 1.892, "O74": 2.061, "O104": 2.079}, "bond_angles_degrees": [88.4, 94.0, 95.7, 110.0, 116.6, 141.7], "iao_charge": 1.51, "iao_charge_in_the_clean_stack": 1.52}, {"atom": "O264", "bonds_angstrom": {"Al178": 1.836, "Ga11": 1.883, "In14": 2.073}, "bond_angles_degrees": [92.1, 120.8, 147.0], "iao_charge": -0.86, "iao_charge_in_the_clean_stack": -1.0}, {"atom": "O66", "bonds_angstrom": {"Al163": 1.765, "Al186": 1.772, "Al146": 1.79}, "bond_angles_degrees": [100.2, 109.3, 145.4], "iao_charge": -0.9, "iao_charge_in_the_clean_stack": -0.91}], "new_bonds_angstrom": {"Ga11–O264": 1.88, "Zn44–O104": 2.08, "O66–Al146": 1.79, "O73–Al151": 1.89, "O105–Al153": 2.09, "O111–Al186": 2.0, "O115–Al182": 1.83, "O115–In271": 2.11, "O122–In271": 2.14, "O133–In271": 2.08, "O134–Al171": 1.9, "O139–Al141": 1.98, "Al146–O239": 1.91, "Al146–O254": 1.78, "Al156–O210": 2.07, "Al157–O230": 2.05, "Al178–O199": 1.9, "Al190–O211": 1.91, "Al192–O216": 1.81, "O225–In271": 2.06}, "broken_bonds_angstrom": {"Ga11–O216": 3.05, "In40–O105": 3.08, "Zn44–O264": 3.03, "O66–Al189": 2.71, "O98–Al192": 2.44, "O115–Al146": 3.91, "O124–Al155": 2.48, "O134–Al182": 3.02, "Al141–O219": 2.78, "Al145–O211": 3.02, "Al146–O225": 4.67, "Al150–O199": 3.12, "Al151–O233": 2.56}, "largest_move_of_a_host_atom_angstrom": {"within 5 Å": 2.77, "beyond": 0.86}, "included_correction_for_periodic_images_eV": 0.92, "near_atoms_angstrom": {"In271": [0.27, -0.08, -0.38], "O122": [-1.03, 1.6, -0.11], "O115": [-1.38, -1.4, -0.34], "O133": [2.25, -0.25, 0.23], "O225": [0.08, 0.55, -2.33], "O213": [1.01, -0.58, 2.42], "O113": [1.01, -2.46, -0.68], "Al182": [-0.7, -3.1, -0.42], "Al183": [-1.05, 2.82, 1.17], "Al146": [2.31, -2.25, 0.68], "In25": [-0.03, 2.76, -1.84], "Al167": [0.21, 0.81, 3.26], "Al178": [-3.0, 1.57, -0.19], "O220": [-0.01, 2.39, 2.48], "In14": [-2.32, -0.95, -2.37], "O229": [1.12, 3.36, -0.04], "Al157": [-3.11, -1.6, 0.51], "O264": [-2.82, 1.01, -1.93], "Al186": [2.87, -0.05, 2.2], "O270": [-2.63, -1.2, 2.26], "Al169": [2.35, -2.64, -1.96], "O66": [3.42, -1.72, 1.97], "O106": [-1.76, 3.72, -2.49], "Ga11": [-3.28, 2.71, -2.6], "O101": [-4.04, 2.91, -0.88], "O138": [-3.29, -0.99, -4.15], "O105": [2.85, -4.27], "Al192": [-3.65, -4.13, -1.07], "Al163": [4.81, -2.82, 2.04], "Al153": [3.97, -4.51, -0.49], "Zn44": [-3.95, 0.68, -4.73], "Al179": [-1.71, -5.47, -2.56], "Al149": [1.75, 5.43, -2.64], "O193": [-3.97, 2.51, -4.25], "O216": [-3.59, -5.25, -2.5], "O130": [1.53, -5.28, -4.35], "O74": [5.22, -0.22, -5.05], "O90": [2.25, -2.74, -6.38], "O104": [-3.34, 0.47, -6.71], "In40": [3.15, -4.43, -5.3], "O246": [4.46, 5.27, -4.15], "Zn47": [-5.48, -5.41, -2.7], "O103": [4.91, -3.41, -5.95], "O78": [3.47, 4.96, -6.59]}}, "higher_forms_without_the_electronic_search": {"HSE06": [{"eV_higher": 0.04, "net_spin_moment_mu_B": 0, "new_bonds_angstrom": {"Ga11–O264": 2.04, "Ga18–O129": 1.99, "Zn44–O104": 2.05, "O82–In271": 2.09, "O84–Al182": 1.79, "O113–In271": 2.02, "O134–In271": 2.41, "Al169–O268": 1.78, "O210–In271": 2.16, "O239–In271": 2.17, "O254–In271": 2.18}, "broken_bonds_angstrom": {"In12–O268": 2.55, "Zn44–O264": 2.71, "Zn47–O226": 2.82, "O82–Al171": 2.69, "O113–Al169": 3.13, "O134–Al179": 3.1, "Al172–O240": 2.33, "Al180–O254": 2.54, "Al182–O210": 2.98}}, {"eV_higher": 0.12, "net_spin_moment_mu_B": 0, "new_bonds_angstrom": {"Ga11–O264": 1.97, "In12–O253": 2.5, "Ga18–O129": 2.04, "Zn44–O104": 2.05, "O66–In271": 2.34, "O73–Al151": 1.91, "O82–In271": 2.22, "O84–Al182": 2.0, "O113–In271": 2.01, "O134–Al171": 2.01, "Al169–O268": 1.79, "Al178–O199": 2.02, "O210–In271": 2.39, "O239–In271": 2.09, "O254–In271": 2.13}, "broken_bonds_angstrom": {"Zn44–O264": 2.89, "Zn47–O226": 2.67, "O113–Al169": 2.83, "O134–Al179": 2.89, "Al141–O219": 2.46, "Al150–O199": 3.05, "Al151–O233": 2.55}}], "r²SCAN": [{"eV_higher": 0.08, "net_spin_moment_mu_B": 0, "new_bonds_angstrom": {"Ga11–O264": 1.89, "Zn44–O104": 2.08, "O66–Al146": 1.79, "O73–Al151": 1.89, "O105–Al153": 2.1, "O111–Al186": 1.99, "O115–Al182": 1.83, "O115–In271": 2.12, "O122–In271": 2.15, "O133–In271": 2.08, "O134–Al171": 1.91, "O139–Al141": 1.98, "Al146–O239": 1.91, "Al146–O254": 1.78, "Al156–O210": 2.09, "Al157–O230": 2.06, "Al178–O199": 1.91, "Al190–O211": 1.92, "Al192–O216": 1.82, "O225–In271": 2.08}, "broken_bonds_angstrom": {"Ga11–O216": 3.03, "In40–O105": 3.03, "Zn44–O264": 2.99, "O66–Al189": 2.72, "O98–Al192": 2.44, "O115–Al146": 3.91, "O124–Al155": 2.56, "O134–Al182": 2.97, "Al141–O219": 2.76, "Al145–O211": 3.0, "Al146–O225": 4.67, "Al150–O199": 3.12, "Al151–O233": 2.56}}, {"eV_higher": 0.3, "net_spin_moment_mu_B": 0, "new_bonds_angstrom": {"In25–O264": 2.21, "Zn44–O104": 2.27, "O66–Al146": 1.82, "O73–Al151": 1.9, "O105–Al153": 2.22, "O111–Al186": 1.96, "O115–Al182": 1.85, "O115–In271": 2.13, "O122–In271": 2.23, "O133–In271": 2.08, "O134–Al171": 1.97, "O139–Al141": 2.05, "Al146–O239": 1.85, "Al146–O254": 1.79, "Al157–O230": 2.05, "Al188–O229": 1.94, "Al192–O216": 1.86, "O225–In271": 2.1}, "broken_bonds_angstrom": {"In25–O229": 3.67, "In40–O105": 3.05, "Zn44–O264": 2.38, "O66–Al189": 2.75, "O98–Al192": 2.64, "O115–Al146": 3.87, "O124–Al155": 2.62, "O134–Al182": 2.68, "Al146–O225": 4.46, "Al151–O233": 2.67, "Al156–O239": 2.48, "Al179–O216": 2.76}}, {"eV_higher": 0.34, "net_spin_moment_mu_B": 0, "new_bonds_angstrom": {"In38–O138": 2.44, "O66–Al146": 1.8, "O73–Al151": 1.9, "O98–Al182": 2.09, "O105–Al153": 2.12, "O111–Al186": 1.95, "O115–Al182": 1.84, "O115–In271": 2.09, "O122–In271": 2.28, "O133–In271": 2.09, "O134–Al171": 1.95, "O139–Al141": 2.04, "Al146–O239": 1.91, "Al146–O254": 1.78, "Al156–O210": 2.13, "Al157–O230": 2.02, "Al192–O216": 1.84, "O225–In271": 2.07}, "broken_bonds_angstrom": {"In40–O105": 3.14, "O66–Al189": 2.71, "O79–Al174": 2.42, "O98–Al192": 2.67, "O115–Al146": 3.95, "O124–Al155": 2.63, "O134–Al182": 3.0, "Al146–O225": 4.63, "Al151–O233": 2.63, "Al179–O216": 2.7, "Al180–O230": 2.34}}, {"eV_higher": 1.03, "net_spin_moment_mu_B": 0, "new_bonds_angstrom": {"Ga11–O264": 2.09, "In12–O253": 2.37, "In14–O225": 2.36, "Zn44–O104": 2.08, "O66–In271": 2.33, "O73–Al151": 1.91, "O82–In271": 2.1, "O84–Al182": 1.86, "O113–In271": 2.06, "O139–Al141": 2.1, "Al153–O215": 1.85, "Al156–O210": 2.09, "Al169–O268": 1.78, "O239–In271": 2.17, "O254–In271": 2.04}, "broken_bonds_angstrom": {"In12–O268": 2.66, "Zn44–O264": 2.51, "Zn47–O226": 2.51, "O82–Al153": 3.27, "O113–Al169": 3.08, "O134–Al179": 2.79, "Al151–O233": 2.71, "Al153–O254": 3.19, "Al182–O210": 2.8, "Al192–O215": 2.59}}, {"eV_higher": 1.74, "net_spin_moment_mu_B": 0, "new_bonds_angstrom": {"O73–Al151": 1.92, "O83–Al146": 1.97, "O115–Al182": 1.86, "O115–In271": 2.04, "O119–Al146": 1.85, "O122–In271": 2.17, "O134–Al171": 2.05, "O139–Al141": 2.13, "Al157–O230": 1.93, "Al192–O216": 1.83, "O213–In271": 2.1, "O270–In271": 2.12}, "broken_bonds_angstrom": {"O98–Al192": 2.85, "O115–Al146": 3.57, "O134–Al182": 2.57, "Al151–O233": 2.67, "Al179–O216": 2.64, "Al180–O230": 2.62}}]}}, {"charge": "+2", "formation_energy_eV": {"HSE06": -3.1, "HISS": -4.03, "r²SCAN": -1.74}, "in_HSE06": {"net_spin_moment_mu_B": 1, "atoms": [{"atom": "In271", "bonds_angstrom": {"O225": 2.145, "O115": 2.175, "O133": 2.269, "O122": 2.414}, "bond_angles_degrees": [75.8, 89.5, 93.2, 105.5, 129.2, 137.3], "iao_charge": 0.98}, {"atom": "In40", "bonds_angstrom": {"O130": 2.085, "O78": 2.087, "O246": 2.121, "O103": 2.147, "O90": 2.163}, "iao_charge": 1.27, "iao_charge_in_the_clean_stack": 1.28}, {"atom": "O105", "bonds_angstrom": {"Al169": 1.727, "Al149": 1.742, "Al153": 2.151}, "bond_angles_degrees": [95.2, 115.0, 121.1], "iao_charge": -0.92, "iao_charge_in_the_clean_stack": -0.91}, {"atom": "O66", "bonds_angstrom": {"Al163": 1.753, "Al186": 1.768, "Al146": 1.827}, "bond_angles_degrees": [97.0, 110.4, 144.0], "iao_charge": -0.91, "iao_charge_in_the_clean_stack": -0.91}, {"atom": "Al189", "bonds_angstrom": {"O207": 1.703, "O196": 1.729, "O213": 1.751, "O239": 1.795}, "bond_angles_degrees": [93.4, 109.9, 112.4, 112.8, 113.3, 114.2], "iao_charge": 1.33, "iao_charge_in_the_clean_stack": 1.33}, {"atom": "O79", "bonds_angstrom": {"Al154": 1.824, "Al156": 1.83, "Al161": 1.888}, "bond_angles_degrees": [98.6, 129.6, 130.2], "iao_charge": -0.89, "iao_charge_in_the_clean_stack": -0.87}, {"atom": "Al174", "bonds_angstrom": {"O196": 1.739, "O217": 1.749, "O270": 1.768, "O98": 1.795}, "bond_angles_degrees": [89.1, 110.1, 111.8, 113.4, 114.3, 115.9], "iao_charge": 1.35, "iao_charge_in_the_clean_stack": 1.34}, {"atom": "O98", "bonds_angstrom": {"Al174": 1.795, "Al157": 1.843, "Al154": 1.882}, "bond_angles_degrees": [93.8, 104.6, 159.9], "iao_charge": -0.91, "iao_charge_in_the_clean_stack": -0.9}], "new_bonds_angstrom": {"Ga18–O129": 2.07, "In38–O138": 2.5, "O66–Al146": 1.83, "O73–Al151": 1.9, "O105–Al153": 2.15, "O111–Al186": 2.06, "O115–Al182": 1.81, "O115–In271": 2.18, "O122–In271": 2.41, "O133–In271": 2.27, "O134–Al171": 1.98, "O139–Al141": 2.06, "Al146–O239": 1.93, "Al146–O254": 1.79, "Al157–O230": 2.05, "Al192–O216": 1.85, "O225–In271": 2.15}, "broken_bonds_angstrom": {"In40–O105": 3.1, "O66–Al189": 2.69, "O79–Al174": 2.4, "O98–Al192": 2.66, "O115–Al146": 3.96, "O124–Al155": 2.52, "O134–Al182": 2.73, "Al146–O225": 4.58, "Al151–O233": 2.64, "Al156–O239": 2.33, "Al179–O216": 2.68}, "largest_move_of_a_host_atom_angstrom": {"within 5 Å": 2.77, "beyond": 0.88}, "hirshfeld_spins": {"In271": 0.45, "O133": 0.1, "O122": 0.08}, "hyperfine_couplings_MHz": [{"atom": "In271", "isotope": "In-115", "isotropic": 10026.1, "principal_values": [9964.2, 9977.0, 10137.2]}, {"atom": "O133", "isotope": "O-17", "isotropic": -94.7, "principal_values": [-127.9, -78.3, -78.0]}, {"atom": "O122", "isotope": "O-17", "isotropic": -103.4, "principal_values": [-127.0, -92.0, -91.3]}, {"atom": "O115", "isotope": "O-17", "isotropic": -71.6, "principal_values": [-91.0, -62.0, -61.9]}], "localised_orbitals": [{"eV": 1.93, "spin": "up", "filling": 1.0, "share_on_the_near_atoms": 0.89, "largest_shares": {"In271": 0.42, "O133": 0.1, "O122": 0.09, "O115": 0.06}}, {"eV": 3.63, "spin": "down", "filling": 0.0, "share_on_the_near_atoms": 0.54, "largest_shares": {"In271": 0.25, "O133": 0.06, "O122": 0.05, "O115": 0.04}}], "included_correction_for_periodic_images_eV": 0.44, "near_atoms_angstrom": {"In271": [0.11, -0.09, -0.18], "O115": [-1.42, -1.61, -0.47], "O122": [-1.49, 1.72, -0.26], "O225": [-0.01, 0.41, -2.26], "O133": [2.32, -0.35, 0.26], "O213": [1.12, -0.63, 2.5], "O113": [1.04, -2.58, -0.71], "In25": [-0.15, 2.55, -1.82], "O220": [0.02, 2.27, 2.3], "Al183": [-1.42, 2.63, 1.3], "Al146": [2.32, -2.22, 0.66], "Al167": [0.22, 0.76, 3.2], "Al182": [-0.65, -3.24, -0.56], "O270": [-2.54, -1.13, 2.13], "O229": [1.12, 3.35, -0.19], "Al157": [-3.09, -1.71, 0.41], "In14": [-2.29, -1.2, -2.52], "Al186": [2.95, -0.08, 2.17], "Al189": [1.07, -2.26, 3.13], "Al169": [2.36, -2.71, -1.95], "O196": [-0.52, -2.93, 3.11], "O239": [1.71, -3.48, 1.98], "O66": [3.47, -1.76, 2.01], "O98": [-2.66, -3.38, 1.05], "Al174": [-2.2, -2.77, 2.68], "Al156": [-0.07, -4.71, 2.84], "O207": [1.83, -2.32, 4.65], "O105": [2.94, -4.3, -2.28], "Al154": [-2.14, -5.19, 1.06], "Al163": [4.86, -2.83, 2.03], "Al153": [3.97, -4.53, -0.4], "O217": [-3.29, -3.36, 3.92], "O79": [-1.85, -5.14, 2.86], "Al149": [1.85, 5.41, -2.68], "O130": [1.56, -5.32, -4.39], "O90": [2.28, -2.72, -6.39], "Al161": [-3.09, -5.11, 4.28], "In40": [3.16, -4.42, -5.37], "O246": [4.44, 5.31, -4.27], "O103": [4.94, -3.39, -5.99], "O78": [3.47, 4.98, -6.67]}}, "change of HSE06's formation energy in a cell of twice the area, eV": 0.19, "higher_forms_without_the_electronic_search": {"r²SCAN": [{"eV_higher": 1.02, "net_spin_moment_mu_B": 1, "new_bonds_angstrom": {"O73–Al151": 1.93, "O115–Al182": 1.83, "O115–In271": 2.12, "O119–Al146": 1.91, "O122–In271": 2.33, "O134–Al171": 2.07, "O139–Al141": 2.13, "Al146–In271": 2.95, "Al157–O230": 1.92, "Al192–O216": 1.82, "O213–In271": 2.32, "O270–In271": 2.16}, "broken_bonds_angstrom": {"O98–Al192": 2.87, "O115–Al146": 3.19, "O134–Al182": 2.58, "Al151–O233": 2.67, "Al179–O216": 2.68, "Al180–O230": 2.6}}, {"eV_higher": 1.49, "net_spin_moment_mu_B": 1, "new_bonds_angstrom": {"O73–Al151": 1.93, "O115–Al182": 2.04, "O115–In271": 2.09, "O119–Al146": 1.91, "O122–In271": 2.4, "O134–Al171": 2.03, "O139–Al141": 2.13, "Al146–In271": 2.89, "Al157–O230": 1.99, "O213–In271": 2.25, "O270–In271": 2.22}, "broken_bonds_angstrom": {"O115–Al146": 3.13, "O134–Al179": 2.53, "Al151–O233": 2.65, "Al180–O230": 2.52}}]}}, {"charge": "+1", "formation_energy_eV": {"HSE06": -0.24, "HISS": -0.5}, "in_HSE06": {"net_spin_moment_mu_B": 0, "atoms": [{"atom": "In271", "bonds_angstrom": {"O115": 2.26, "O225": 2.404, "O133": 2.459}, "bond_angles_degrees": [80.1, 103.6, 123.5]}, {"atom": "In40", "bonds_angstrom": {"O130": 2.085, "O78": 2.092, "O246": 2.116, "O103": 2.152, "O90": 2.171}, "iao_charge": 1.26, "iao_charge_in_the_clean_stack": 1.28}, {"atom": "O105", "bonds_angstrom": {"Al169": 1.728, "Al149": 1.741, "Al153": 2.185}, "bond_angles_degrees": [94.0, 113.8, 121.0], "iao_charge": -0.93, "iao_charge_in_the_clean_stack": -0.91}, {"atom": "O66", "bonds_angstrom": {"Al163": 1.746, "Al186": 1.779, "Al146": 1.855}, "bond_angles_degrees": [93.9, 109.9, 144.2], "iao_charge": -0.91, "iao_charge_in_the_clean_stack": -0.91}, {"atom": "Al189", "bonds_angstrom": {"O207": 1.706, "O196": 1.734, "O213": 1.736, "O239": 1.794}, "bond_angles_degrees": [93.0, 108.6, 112.8, 113.3, 114.3, 114.4], "iao_charge": 1.33, "iao_charge_in_the_clean_stack": 1.33}, {"atom": "O79", "bonds_angstrom": {"Al156": 1.835, "Al154": 1.836, "Al161": 1.87}, "bond_angles_degrees": [98.4, 129.1, 130.8], "iao_charge": -0.89, "iao_charge_in_the_clean_stack": -0.87}, {"atom": "Al174", "bonds_angstrom": {"O196": 1.743, "O217": 1.754, "O270": 1.766, "O98": 1.789}, "bond_angles_degrees": [89.2, 110.4, 110.9, 112.6, 113.9, 117.7], "iao_charge": 1.35, "iao_charge_in_the_clean_stack": 1.34}, {"atom": "O98", "bonds_angstrom": {"Al174": 1.789, "Al157": 1.846, "Al154": 1.863}, "bond_angles_degrees": [94.5, 105.2, 157.0], "iao_charge": -0.92, "iao_charge_in_the_clean_stack": -0.9}], "new_bonds_angstrom": {"Ga18–O129": 2.07, "In38–O138": 2.42, "O66–Al146": 1.85, "O73–Al151": 1.92, "O105–Al153": 2.18, "O111–Al186": 2.16, "O115–Al182": 1.79, "O115–In271": 2.26, "O133–In271": 2.46, "O134–Al171": 1.98, "O139–Al141": 2.09, "Al146–O239": 1.96, "Al146–O254": 1.79, "Al156–O210": 2.16, "Al157–O230": 2.05, "Al192–O216": 1.85, "O225–In271": 2.4}, "broken_bonds_angstrom": {"In40–O105": 3.06, "O66–Al189": 2.66, "O79–Al174": 2.39, "O98–Al192": 2.67, "O115–Al146": 4.0, "O124–Al155": 2.4, "O134–Al182": 2.69, "Al146–O225": 4.72, "Al151–O233": 2.6, "Al179–O216": 2.68}, "largest_move_of_a_host_atom_angstrom": {"within 5 Å": 2.76, "beyond": 0.85}, "localised_orbitals": [{"eV": 2.21, "spin": "both", "filling": 1.0, "share_on_the_near_atoms": 0.89, "largest_shares": {"In271": 0.42, "O122": 0.09, "O133": 0.09}}], "included_correction_for_periodic_images_eV": 0.09, "near_atoms_angstrom": {"In271": [0.0, 0.0, 0.0], "O115": [-1.46, -1.65, -0.5], "O225": [-0.23, 0.36, -2.37], "O133": [2.41, -0.36, 0.29], "O122": [-1.66, 1.88, -0.32], "O213": [1.18, -0.62, 2.55], "O113": [1.06, -2.6, -0.72], "In25": [-0.21, 2.47, -1.82], "Al167": [0.23, 0.77, 3.17], "Al146": [2.33, -2.19, 0.66], "Al183": [-1.44, 2.64, 1.28], "O220": [0.0, 2.33, 2.33], "Al182": [-0.63, -3.24, -0.6], "O270": [-2.56, -1.12, 2.12], "In14": [-2.2, -1.11, -2.51], "O229": [1.1, 3.37, -0.19], "Al157": [-3.1, -1.72], "Al186": [2.96, -0.07, 2.12], "Al189": [1.09, -2.25, 3.14], "Al169": [2.36, -2.7, -1.95], "O196": [-0.52, -2.89, 3.11], "O239": [1.72, -3.49, 2.0], "O66": [3.47, -1.77, 2.06], "Al174": [-2.2, -2.76, 2.68], "O98": [-2.7, -3.38, 1.08], "Al156": [-0.06, -4.67, 2.82], "O207": [1.84, -2.31, 4.67], "O105": [2.94, -4.29, -2.31], "Al154": [-2.15, -5.16, 1.06], "Al163": [4.86, -2.83, 2.03], "Al153": [3.96, -4.51, -0.4], "O217": [-3.27, -3.33, 3.94], "O79": [-1.84, -5.11, 2.86], "Al149": [1.83, 5.42, -2.68], "O130": [1.56, -5.35, -4.39], "Al161": [-3.07, -5.09, 4.27], "O90": [2.29, -2.75, -6.41], "In40": [3.17, -4.43, -5.36], "O246": [4.46, 5.29, -4.27], "O103": [4.95, -3.39, -5.97], "O78": [3.47, 4.96, -6.66]}}, "change of HSE06's formation energy in a cell of twice the area, eV": 0.36, "higher_forms_without_the_electronic_search": {"HSE06": [{"eV_higher": 0.42, "net_spin_moment_mu_B": 0, "new_bonds_angstrom": {"Ga11–O264": 2.17, "Zn44–O104": 2.13, "O82–In271": 2.36, "O84–Al182": 1.82, "Al146–In271": 2.79, "Al169–O268": 1.98, "O210–In271": 2.23, "O239–In271": 2.29}, "broken_bonds_angstrom": {"Zn44–O264": 2.61, "O82–Al171": 2.55, "Al182–O210": 3.05}}], "r²SCAN": [{"eV_higher": 0.51, "net_spin_moment_mu_B": 0, "new_bonds_angstrom": {"O73–Al151": 1.95, "O115–Al182": 1.96, "O115–In271": 2.17, "O119–Al146": 2.06, "O134–Al171": 2.03, "O139–Al141": 2.16, "Al146–In271": 2.69, "Al157–O230": 1.99, "O270–In271": 2.29}, "broken_bonds_angstrom": {"O115–Al146": 3.06, "O134–Al179": 2.57, "Al151–O233": 2.64, "Al180–O230": 2.51}}, {"eV_higher": 0.68, "net_spin_moment_mu_B": 0, "new_bonds_angstrom": {"O115–Al182": 1.96, "O115–In271": 2.18, "O119–Al146": 2.05, "O134–Al171": 2.04, "Al146–In271": 2.68, "Al157–O230": 2.02, "O213–In271": 2.41, "O270–In271": 2.3}, "broken_bonds_angstrom": {"O115–Al146": 3.06, "O134–Al179": 2.52, "Al180–O230": 2.48}}]}}], "charges_tried_and_not_held": {"r²SCAN": {"0": "an electron lay in the stack's own empty states, wholly or in part"}}, "agreement_of_the_functionals": {"formation_energies_of_one_sign": "2 of 3"}, "run_times": ["r²SCAN relaxation in our DFT code (270 atoms): 64 s on 16 vCPUs (AMD EPYC).", "search of the defect's forms with the learned potential PET-MAD, 2 runs (271 atoms): 497 to 831 s each on 16 vCPUs (AMD EPYC).", "r²SCAN single point with a search for lower states in our DFT code (270 atoms): 129 s on 16 vCPUs (AMD EPYC).", "r²SCAN rough single points on the proposed forms in our DFT code, 6 runs (271 atoms): 44 to 170 s each on 16 vCPUs (AMD EPYC 9755, Intel Xeon 6975P-C).", "r²SCAN relaxation in our DFT code, 29 runs (270 to 271 atoms): 12 to 27 s each on one H100.", "relaxations with a learned potential, and not DFT, 6 runs (271 atoms): 10 to 33 s each on one shared H100.", "r²SCAN single point with a search for lower states in our DFT code, 4 runs (271 atoms): 13 to 21 s each on one H100.", "HSE06 relaxation in our DFT code, 2 runs (270 to 540 atoms): 25 to 32 s each on one H200.", "HSE06 single point with a search for lower states in our DFT code (270 atoms): 598 s on 32 vCPUs (AMD EPYC).", "HSE06 relaxation in our DFT code, 9 runs (271 to 541 atoms): 18 to 108 s each on one H100.", "HSE06 single point with a search for lower states in our DFT code, 5 runs (271 atoms): 37 to 53 s each on one H100.", "HISS single point with a search for lower states in our DFT code, 3 runs (271 atoms): 52 to 58 s each on one H100.", "HISS single point with a search for lower states in our DFT code (270 atoms): 909 s on 32 vCPUs (Intel Xeon).", "TASK single point with a search for lower states in our DFT code, 3 runs (271 atoms): 13 to 17 s each on one H100.", "TASK single point with a search for lower states in our DFT code (270 atoms): 136 s on 16 vCPUs (AMD EPYC)."]}